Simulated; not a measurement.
{"title": "The residual resistivity of amorphous Ru72Al18O10", "composition, at.%": {"Ru": 72.1, "Al": 17.9, "O": 10.0}, "series": ["The residual resistivity of amorphous Ru–Al–O with Ru:Al about 4:1", "The residual resistivity of amorphous Ru–Al–O with about 10 at.% O"], "method": "The Kubo–Greenwood formula, summed by our own script on the levels and velocities of plane-wave PAW DFT in VASP 6.6.1, in r²SCAN, PBEsol and LDA, all on structures that PBEsol relaxed at 520 eV on 2×2×2 k-points. Each method has one self-consistent run on each cell, on 8 other inequivalent k-points, at 400 eV, with a Gaussian smearing of 0.1 eV and the PBE PAW datasets O, Al and Ru. The runs have no spin, and no moments were tried. A periodic cell conducts perfectly by itself, so each one's conductivity, as a mean over directions, was summed with an added scattering rate η of 0.1 to 0.5 eV (a Lorentzian's half width), and fitted to 1/(ρ + aη) + cη. The result is the cells' mean ρ, and the extrapolation is our own. The atoms are at rest, so it leaves out phonons, as well as grain boundaries, surfaces, spin–orbit coupling and localisation beyond the cell.", "structures found by": "Three glasses of 140 atoms in a cube were quenched on the learned potential PET-MAD-XS, which has no spin, with every mass set to 40 u. Each random packing was held at 4200 K for 4 ps, cooled to 1260 K at a fixed volume, in 5 or 20 ps, and then further at zero pressure. The learned potential PET-MAD relaxed its atoms, and PBEsol then relaxed those and its volume. That is a far faster quench than any real one, and a deposited film may be less dense, differently ordered, partly crystalline or of several phases.", "our tests": "We haven't tested the size of the glass's cell, or the speed of its quench.", "lab check": "This method missed its lab check on glasses. r²SCAN (or PBEsol, for one with moments) was off by a factor of 1.5 on average, where our limit for passing is 1.35, against the measured resistivities of 14 amorphous alloys of transition metals with Si, Al or N. It was too low for 12 of them, and sevenfold too low for the richest in Si. It also put two of Ti with Si in the wrong order, among three pairs that differ only in composition. All were of two elements, only one had N, and none had Cu, Ru, Rh, Ir, B, C, O or two transition metals.", "doubts": ["Some of these results are doubtful; see the notes after them."], "results": {"r²SCAN": {"the residual resistivity, in µΩ·cm": 138, "the same from each cell alone, µΩ·cm": [144, 134, 137], "the same from η of 0.2 to 0.6 eV, µΩ·cm": 136, "states at the Fermi level, per eV and atom": 0.77}, "PBEsol": {"the residual resistivity, in µΩ·cm": 134, "the same from each cell alone, µΩ·cm": [140, 130, 133], "the same from η of 0.2 to 0.6 eV, µΩ·cm": 132, "states at the Fermi level, per eV and atom": 0.82}, "LDA": {"the residual resistivity, in µΩ·cm": 133, "the same from each cell alone, µΩ·cm": [138, 129, 132], "the same from η of 0.2 to 0.6 eV, µΩ·cm": 131, "states at the Fermi level, per eV and atom": 0.82}}, "the methods' range, as % of their mean": 4, "the relaxed cells, in PBEsol": {"density, g/cm³": 9.86, "shortest and typical distance from an atom of the first element to the nearest of the second, Å": {"O–O": [2.28, 2.5], "O–Al": [1.72, 1.81], "O–Ru": [1.98, 2.44], "Al–Al": [2.61, 2.84], "Al–Ru": [2.33, 2.51], "Ru–Ru": [2.34, 2.49]}}, "the first cell": {"vectors, Å": [[12.28, 0.0, 0.0], [0.0, 12.28, 0.0], [0.0, 0.0, 12.28]], "atoms, Å": [["O", 8.47, 4.57, 9.57], ["O", 10.42, 6.33, 9.42], ["O", 10.3, 6.61, 11.92], ["O", 7.8, 5.92, 11.29], ["O", 0.3, 3.85, 8.76], ["O", 10.19, 4.0, 8.05], ["O", 10.53, 3.9, 10.86], ["O", 7.71, 5.14, 7.03], ["O", 10.3, 6.1, 6.93], ["O", 0.48, 6.39, 8.07], ["O", 0.38, 5.52, 10.8], ["O", 8.83, 8.3, 10.72], ["O", 0.21, 4.78, 6.01], ["O", 8.14, 7.11, 8.74], ["Al", 9.05, 5.54, 8.1], ["Al", 0.93, 7.72, 6.79], ["Al", 9.03, 1.21, 11.77], ["Al", 10.21, 7.5, 5.87], ["Al", 11.65, 4.99, 7.58], ["Al", 11.07, 6.35, 1.16], ["Al", 5.47, 0.14, 8.93], ["Al", 9.76, 8.08, 9.09], ["Al", 7.15, 7.48, 10.53], ["Al", 7.19, 5.35, 0.65], ["Al", 4.48, 0.73, 4.5], ["Al", 10.34, 8.45, 11.81], ["Al", 6.0, 5.71, 7.35], ["Al", 8.15, 5.0, 5.26], ["Al", 9.57, 5.46, 10.84], ["Al", 0.02, 5.79, 4.45], ["Al", 9.53, 3.08, 9.52], ["Al", 3.61, 10.28, 9.02], ["Al", 0.09, 3.74, 10.66], ["Al", 6.77, 4.47, 10.33], ["Al", 7.14, 8.36, 7.86], ["Al", 1.99, 4.46, 5.8], ["Al", 12.23, 6.93, 9.78], ["Al", 5.14, 7.62, 3.53], ["Al", 11.78, 10.93, 2.92], ["Ru", 11.79, 4.47, 2.33], ["Ru", 3.42, 1.66, 0.2], ["Ru", 2.81, 1.45, 2.71], ["Ru", 4.63, 10.02, 4.79], ["Ru", 7.1, 10.32, 4.81], ["Ru", 1.47, 9.52, 2.0], ["Ru", 5.96, 3.07, 8.17], ["Ru", 7.51, 11.64, 10.7], ["Ru", 10.01, 6.45, 3.54], ["Ru", 11.82, 11.88, 9.48], ["Ru", 3.33, 11.53, 6.39], ["Ru", 2.55, 2.02, 5.38], ["Ru", 2.63, 6.11, 8.09], ["Ru", 10.87, 12.23, 7.19], ["Ru", 7.47, 0.01, 1.48], ["Ru", 11.64, 2.03, 2.81], ["Ru", 5.81, 0.76, 12.03], ["Ru", 4.2, 3.46, 3.83], ["Ru", 0.87, 0.18, 1.44], ["Ru", 5.42, 10.12, 7.29], ["Ru", 9.12, 4.48, 2.18], ["Ru", 7.61, 2.78, 0.76], ["Ru", 4.77, 5.69, 11.92], ["Ru", 8.32, 2.41, 5.2], ["Ru", 10.47, 2.85, 0.75], ["Ru", 9.29, 9.04, 3.82], ["Ru", 6.05, 0.03, 6.35], ["Ru", 10.56, 0.96, 4.84], ["Ru", 0.85, 0.46, 4.16], ["Ru", 3.13, 8.9, 6.89], ["Ru", 8.66, 7.74, 1.66], ["Ru", 1.09, 10.35, 5.56], ["Ru", 11.83, 0.81, 11.62], ["Ru", 1.51, 11.34, 10.89], ["Ru", 10.05, 2.26, 6.97], ["Ru", 3.19, 3.98, 1.39], ["Ru", 2.87, 3.95, 11.15], ["Ru", 4.71, 7.6, 8.69], ["Ru", 2.45, 8.45, 4.27], ["Ru", 6.89, 3.53, 3.26], ["Ru", 7.38, 6.21, 3.04], ["Ru", 5.54, 5.38, 4.81], ["Ru", 3.27, 7.07, 1.13], ["Ru", 5.25, 11.51, 2.62], ["Ru", 7.75, 9.51, 12.06], ["Ru", 3.98, 11.78, 10.92], ["Ru", 3.16, 11.55, 1.1], ["Ru", 2.36, 0.49, 8.73], ["Ru", 10.8, 10.7, 5.14], ["Ru", 5.89, 2.66, 5.58], ["Ru", 3.41, 6.61, 5.77], ["Ru", 8.56, 12.09, 5.91], ["Ru", 1.23, 10.46, 8.12], ["Ru", 3.97, 9.36, 2.18], ["Ru", 5.49, 10.34, 0.24], ["Ru", 9.06, 11.63, 3.45], ["Ru", 7.15, 9.72, 2.34], ["Ru", 10.42, 0.24, 1.37], ["Ru", 9.94, 11.17, 11.22], ["Ru", 4.61, 8.12, 11.16], ["Ru", 2.93, 5.74, 3.5], ["Ru", 2.06, 8.5, 9.64], ["Ru", 12.01, 10.49, 0.28], ["Ru", 0.06, 1.83, 8.38], ["Ru", 2.67, 6.47, 10.89], ["Ru", 1.05, 6.97, 2.41], ["Ru", 11.23, 8.58, 2.08], ["Ru", 6.99, 0.69, 3.94], ["Ru", 2.87, 9.52, 12.03], ["Ru", 5.44, 7.92, 6.04], ["Ru", 9.45, 0.68, 9.31], ["Ru", 5.99, 7.8, 1.07], ["Ru", 2.35, 3.34, 8.63], ["Ru", 11.95, 9.43, 10.09], ["Ru", 4.28, 2.12, 9.94], ["Ru", 2.74, 11.13, 3.65], ["Ru", 4.39, 4.92, 9.34], ["Ru", 5.43, 1.77, 2.07], ["Ru", 1.58, 3.51, 3.42], ["Ru", 0.93, 2.76, 0.91], ["Ru", 8.86, 9.57, 6.51], ["Ru", 7.63, 7.62, 5.04], ["Ru", 1.25, 5.41, 0.41], ["Ru", 7.6, 11.23, 8.2], ["Ru", 9.04, 1.95, 2.73], ["Ru", 9.89, 10.51, 8.7], ["Ru", 6.01, 9.87, 9.9], ["Ru", 4.15, 4.11, 6.73], ["Ru", 0.08, 2.56, 5.49], ["Ru", 7.04, 1.92, 10.26], ["Ru", 1.65, 1.76, 10.71], ["Ru", 10.29, 3.67, 4.38], ["Ru", 9.47, 10.22, 1.42], ["Ru", 0.99, 0.39, 6.63], ["Ru", 11.46, 9.41, 7.12], ["Ru", 5.13, 5.32, 2.21], ["Ru", 5.34, 3.3, 12.17], ["Ru", 0.88, 8.07, 12.24], ["Ru", 12.14, 8.4, 4.45], ["Ru", 4.11, 1.62, 7.31], ["Ru", 7.68, 1.54, 7.64]]}, "notes_on_the_results": {"doubts": ["Its elements have begun to part, on the scale of the whole cell, so the value may depend on the cell's size.", "A glass began to crystallise in its first quench, and was cooled again faster."]}, "run_times": ["melting and quenching, on the learned potential PET-MAD-XS, 3 runs (140 atoms): 1,165 to 1,638 s each on 4 vCPUs (AMD EPYC).", "relaxations with the learned potential PET-MAD, and not DFT, 3 runs (140 atoms): 23 to 48 s each on 4 vCPUs (Intel Xeon).", "PBEsol relaxation, in VASP, 6 runs (140 atoms): 476 to 4,389 s each on 32 vCPUs (AMD EPYC).", "r²SCAN single point with optical matrix elements, in VASP, 3 runs (140 atoms): 881 to 1,666 s each on 32 vCPUs (AMD EPYC, Intel Xeon).", "PBEsol single point with optical matrix elements, in VASP, 3 runs (140 atoms): 861 to 1,215 s each on 32 vCPUs (AMD EPYC, Intel Xeon).", "LDA single point with optical matrix elements, in VASP, 3 runs (140 atoms): 671 to 1,498 s each on 32 vCPUs (AMD EPYC, Intel Xeon)."]}